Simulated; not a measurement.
{"formula": "Ti5P3", "space_group": "P6_3/mcm", "property": "magnetic ordering temperature, exchange couplings and magnons", "method": {"name": "r²SCAN linear response, with a classical Monte Carlo", "program": "The DFT code and UppASD 6.0.2"}, "notes": ["The spins are turned slightly, with all the electrons free to relax, and the energy is mapped on E = −Σ J e·e over pairs of unit vectors, so a positive J favours parallel spins.", "The model leaves out anisotropy, which can hold a collinear order against a small gain.", "The Curie–Weiss temperature is much rougher than an ordering temperature, and can have the wrong sign where couplings compete.", "A coupling's neighbours are the number of such pairs that an atom of its first site has, on average.", "An element's sites are numbered as they come in the structure."], "caution": "Some of these results are doubtful; see the notes after them.", "values": {"curie_temperature_K": null, "mean_field_temperature_K": null, "curie_weiss_temperature_K": 68, "model_keeps_the_order": false, "magnon_bandwidth_meV": null, "mean_spins_with_what_they_induce_μB": {"Ti2": 0.36}, "chief_couplings": [{"pair": "Ti2–Ti2", "distance_Å": 3.15, "neighbours": 4, "J_meV": 1.2}, {"pair": "Ti2–Ti2", "distance_Å": 3.25, "neighbours": 2, "J_meV": 1.49}, {"pair": "Ti2–Ti2", "distance_Å": 4.33, "neighbours": 2, "J_meV": 0.92}, {"pair": "Ti2–Ti2", "distance_Å": 4.53, "neighbours": 2, "J_meV": 2.79}, {"pair": "Ti2–Ti2", "distance_Å": 5.05, "neighbours": 2, "J_meV": 1.0}, {"pair": "Ti2–Ti2", "distance_Å": 6.01, "neighbours": 4, "J_meV": 0.26}, {"pair": "Ti2–Ti2", "distance_Å": 6.93, "neighbours": 8, "J_meV": 0.21}]}, "structure": {"cell": {"a": 7.27, "c": 5.05}, "sites": [["Ti", "4d", "1/3", "2/3", 0], ["Ti", "6g", 0.2583, 0, 0.25], ["P", "6g", 0.6164, 0, 0.25]], "relaxed_in": "r²SCAN", "starting_structure": "a calculated one from the Materials Cloud three-dimensional crystals database, as copied in the data set Massive Atomic Diversity"}, "ground_state": {"method": "r²SCAN", "program": "dft", "energy_above_hull_meV_per_atom": 33, "magnetic_order": "ferromagnetic", "kind_of_order_is_decided_in_this_method": false}, "notes_on_the_results": {"notes": ["No d or f shell in it has a moment of over 0.25 μB, so the model takes the atoms with the largest moments for its spins. Such moments needn't act as rigid spins, so its temperatures may be far off.", "In this calculation it is a metal.", "All of one atom's couplings add up to: Ti2 +17.5 meV. The model fades them out between 12 and 24 Å, and each sum is of the faded ones, though the chief couplings are given whole.", "Cooled in UppASD, the model ends in a spiral with a period of about 11 Å, 1.8 meV per spin below this order. That gain is 17.0% of the cooled state's energy. In that state the Ti2–Ti2 pairs at 4.33 Å that are parallel in this order have a mean cosine of −0.31, and the Ti2–Ti2 pairs at 6.93 Å that are parallel in this order have a mean cosine of −0.50.", "In a classical Monte Carlo (UppASD) the cooled state orders at 65 K, against 81 K in mean field. Since that state isn't the collinear order that was calculated, neither of its temperatures is given as a value. Couplings from small turns may not hold so far from the calculated order, so they suggest only that turning some spins would lower it. Moments this small change their size as they turn, which the model leaves out, so the temperatures may be wrong by a factor of two or more.", "The response is on a k-mesh of 490 points, with a smearing of 0.1 eV.", "A metal's distant couplings converge slowly. In our test on 142 metals of up to 16 atoms, by the force theorem, a k-mesh 1.5 times as fine, with the couplings faded out by 36 Å, changed the mean-field temperature by a median 1%. It changed those stiffnesses and magnon speeds that we would give as values by a median 3%, and one in ten by over 14%, and it reversed the order's stability against small turns in 9 of the metals.", "The remaining notes are on the crystal's structure and ground state.", "Another structure of this formula, one from the Materials Project in space group Pnma, lies 11 meV per atom below the crystal.", "The magnetic order is undecided, since the lowest states are too close to rank with confidence. DFT often gives a metal weak moments that the real one lacks, so this one's may not be real."]}, "run_times": {"this_property": ["r²SCAN single point (16 atoms, 96 k-points, spin-polarised, light settings): 17 s on 4 vCPUs (AMD EPYC).", "r²SCAN single point with exchange couplings (16 atoms, 490 k-points, spin-polarised): 24 min on 8 vCPUs (Intel Xeon).", "UppASD, classical Heisenberg Monte Carlo temperature scan with the model's ground state (6 spins and 4,476 couplings per cell, supercells of some thousands of spins): 7.6 min on 4 vCPUs (AMD EPYC).", "Together these used 3.7 vCPU-hours."]}}